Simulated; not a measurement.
{"formula": "NiTa2O6", "space_group": "P4_2/mnm", "property": "the gap in a hybrid made for molecules, with unscreened exchange at long range", "method": {"name": "a long-range corrected hybrid, starting from the crystal as relaxed in r²SCAN+U (U = 2.4 eV on Ni)", "program": "dft", "settings": {"hybrid": "LC-wPBE"}, "run_in": "LC-ωPBE", "as_run": ["The DFT code calculated the crystal as relaxed in r²SCAN+U, with no atom moved and in its magnetic order, in LC-ωPBE, which has no exact exchange at short range and 100% at long range, on PBE."], "in_general": "CAM-B3LYP (Yanai et al., 2004) and LC-ωPBE (Vydrov and Scuseria, 2006) lack a crystal's screening. Spin–orbit coupling and zero-point motion are left out. Allowing for those, in our tests CAM-B3LYP's gaps were 1 to 3 eV too wide in semiconductors and main-group oxides, and LC-ωPBE's 4 to 5, reaching 5 and 7 with partly filled d shells. CAM-B3LYP was within about 1 eV in alkali halides and alkaline-earth fluorides. The DFT code gives the levels and the moments. Our own scripts find the band edges, taking levels between the k-mesh's points from a like hybrid of shorter range."}, "notes": ["The DFT code calculated the crystal as relaxed in r²SCAN+U, with no atom moved and in its magnetic order, in LC-ωPBE, which has no exact exchange at short range and 100% at long range, on PBE."], "structure": {"cell": {"a": 4.73, "c": 9.114}, "sites": [["Ni", "2a", 0, 0, 0], ["Ta", "4e", 0, 0, 0.3314], ["O", "4f", 0.31, 0.31, 0], ["O", "8j", 0.2971, 0.2971, 0.3255]], "relaxed_in": "r²SCAN+U (U = 2.4 eV on Ni)", "starting_structure": "a measured one from the Crystallography Open Database"}, "values": {"band_gap_by_LC-ωPBE_in_eV": 9.84}, "notes_on_the_results": {"notes": ["Band gap (LC-ωPBE): 9.84 eV, indirect. The least direct gap is 9.95 eV. That is in the zone of the magnetic cell, which is twice as large as the crystal's primitive cell and folds its bands. r²SCAN+U's own gap is 3.37 eV, and its least direct gap is 3.47 eV.", "Moments in LC-ωPBE: Ni 1.72 (1.71 before) μB, with a net moment of 0.00 μB per formula unit."]}, "run_times": {"this_calculation": ["LC-ωPBE single point (36 atoms, 12 k-points, spin-polarised): 4.0 min on 16 vCPUs (AMD EPYC).", "The DFT code, double-range-separated hybrid single point with band energies (36 atoms, 12 k-points, bands at 6 k-points, spin-polarised): 6.2 min on 16 vCPUs (AMD EPYC).", "Together these used 2.7 vCPU-hours."]}}